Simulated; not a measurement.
{"formula": "LaPdSiN", "space_group": "P4/nmm", "property": "plasma frequency and Fermi velocity", "method": {"name": "r²SCAN", "program": "The DFT code and BoltzTraP2 26.3.1", "known_error": "In our tests on 28 metals, its plasma frequencies missed the measured ones by 13% in the median and were mostly too high, most of all in the magnets Fe and FeSn, at 1.7 and 2.6 times the measured."}, "notes": ["BoltzTraP2 interpolated the bands from 164 irreducible k-points. The sums over the Fermi surface are at 300 K, without spin–orbit coupling. The plasma frequency is Drude's, unscreened. All electrons are taken to have one mean free path λ, which isn't calculated. Correlations that make electrons heavier are left out."], "values": {"plasma_frequency_eV": 3.92, "rms_fermi_velocity_1e5_m_per_s": 4.81, "resistivity_times_mean_free_path_1e-16_ohm_m2": 16.6, "lowest_plasma_frequency_eV": 3.52, "highest_plasma_frequency_eV": 4.11, "resistivity_times_mean_free_path_along_best_axis_1e-16_ohm_m2": 14.9, "resistivity_times_mean_free_path_along_worst_axis_1e-16_ohm_m2": 21.4}, "structure": {"origin_choice": 2, "cell": {"a": 3.962, "c": 8.529}, "sites": [["La", "2c", 0.25, 0.25, 0.3468], ["Pd", "2a", 0.75, 0.25, 0], ["Si", "2c", 0.25, 0.25, 0.8361], ["N", "2c", 0.25, 0.25, 0.6316]], "relaxed_in": "r²SCAN", "starting_structure": "a calculated one from the Alexandria database"}, "ground_state": {"method": "r²SCAN", "program": "dft", "energy_above_hull_meV_per_atom": 0, "magnetic_order": "none"}, "notes_on_the_results": {"notes": ["The plasma frequency is 4.11 eV in the ab plane and 3.52 along c, with a root mean square of 3.92. On their own k-mesh, these sums have 0.43 states per eV and atom at the Fermi level.", "The resistivity times λ is 14.9 × 10⁻¹⁶ Ω m² in the ab plane and 21.4 along c, with a harmonic mean of 16.6."]}, "run_times": {"this_property": ["r²SCAN single point with band energies, 2 runs (8 atoms, 384 k-points): 13 s (bands at 72 k-points) and 20 s (bands at 164 k-points) on 4 vCPUs (AMD EPYC).", "r²SCAN single point with band energies (8 atoms, 384 k-points, bands at 320 k-points): 8 s on 16 vCPUs (AMD EPYC).", "BoltzTraP2, band interpolation and Boltzmann transport, 2 runs (8 atoms, 4 bands): 3 s (72 irreducible k-points) and 3 s (164 irreducible k-points) on 4 vCPUs (Intel Xeon).", "Together these used 4.7 vCPU-minutes."]}}